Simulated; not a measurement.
{"formula": "Sr2FeO4", "space_group": "I4/mmm", "property": "relaxed structure and formation energy", "method": {"name": "r²SCAN", "program": "dft", "known_error": "On oxides and halides in our tests, it missed measured formation enthalpies by 0.07 eV per atom and volumes by 1% on average. Its competing phases and elements may have used any of our builds. Put on one zero, their energies agreed within 0.13 meV per atom in nine of ten, but about one magnetic run in fifty ended in another state."}, "notes": ["A learned potential took the relaxation's first steps, and DFT finished it. No distortion of lower symmetry was looked for, except any that an order of spins or orbitals brings, so the crystal may be unstable against one.", "The hull is built from a list of measured and predicted phases of these elements, in the same method. Most of those were relaxed by a learned potential and then loosely by DFT, which in a few left the potential's cell as it was.", "In our tests the cohesive energies of 22 transition metals missed by 0.4 eV per atom on average, and a compound carries its elements' errors in proportion.", "The states at the Fermi level are averaged over about 0.1 eV.", "A label such as O1 counts that element's sites, in the structure's order.", "Without a U, r²SCAN can turn an insulating oxide or halide with moments into a metal.", "r²SCAN can give a metal moments that are too large, or that the real one lacks, and can choose the wrong order."], "caution": "Some of these results are doubtful; see the notes after them.", "values": {"formation_energy_eV_per_atom": -2.528, "energy_above_hull_meV_per_atom": 0, "cohesive_energy_eV_per_atom": 5.33, "band_gap_eV": 0.0, "states_at_fermi_level_per_eV_per_atom": 0.11, "unenhanced_sommerfeld_coefficient_mJ_per_K2_per_mol_of_atoms": 0.26, "density_g_per_cm3": 5.37, "volume_Å3_per_atom": 13.04, "magnetic_order": "ferromagnetic", "kind_of_order_is_decided_in_this_method": false, "net_moment_μB_per_formula_unit": 3.83, "dimensions_of_bonding": 3, "is_polar": false, "nearest_neighbours_Å": {"Fe–O": 1.92, "Sr–O": 2.5}, "neighbours": {"Sr": "9 O (1 at 2.50, 4 at 2.60 and 4 at 2.72 Å)", "Fe": "6 O at 1.92 Å [FeO₆ octahedron]", "O1": "2 Fe at 1.92 Å (180° apart) and 4 Sr at 2.60 Å", "O2": "1 Fe at 1.92 Å and 5 Sr (1 at 2.50 and 4 at 2.72 Å)"}, "shortest_distances_of_other_pairs_Å": {"Sr–Fe": 3.24, "Sr–Sr": 3.52, "Fe–Fe": 3.84}, "lowest_mixture_of_other_formulas": [{"formula": "Sr3Fe2O7", "space_group": "I4/mmm", "share_of_atoms": 0.857, "formation_energy_eV_per_atom": -2.428, "structure_is_from": "the Materials Project"}, {"formula": "SrO", "space_group": "Fm-3m", "share_of_atoms": 0.143, "formation_energy_eV_per_atom": -2.976, "structure_is_from": "the Materials Project"}], "energy_above_that_mixture_meV_per_atom": -22}, "structure": {"cell": {"a": 3.842, "c": 12.369}, "sites": [["Sr", "4e", 0, 0, 0.3577], ["Fe", "2a", 0, 0, 0], ["O", "4c", 0, 0.5, 0], ["O", "4e", 0, 0, 0.1556]], "relaxed_in": "r²SCAN", "before_relaxation": {"source": "a calculated one from the Materials Project", "space_group": "I4/mmm", "cell": {"a": 3.84, "c": 12.382}, "sites": [["Sr", "4e", 0, 0, 0.3577], ["Fe", "2a", 0, 0, 0], ["O", "4c", 0, 0.5, 0], ["O", "4e", 0, 0, 0.1554]]}}, "measured": ["The measured magnetic order is antiferromagnetic, an elliptical cycloid with k = (0.137, 0.137, 0), at 1.8 K, by neutron diffraction, on a powder (Adler et al., Physical Review B, 2022).", "The measured ordered moment of its Fe atoms is 3.5 μB, the largest in a cycloid that falls to 1.9 μB, at 1.8 K, by neutron diffraction, on a powder (Adler et al., Physical Review B, 2022).", "The measured Néel temperature is 56 K, by neutron diffraction, on a powder (Adler et al., Physical Review B, 2022).", "A real order can be non-collinear, or repeat over a longer distance than any of the few arrangements that are calculated.", "An ordered moment that is measured by neutrons includes the orbital part, and in an antiferromagnet is lowered by zero-point fluctuations of the spins, while a calculated one is the spin within a sphere."], "notes_on_the_results": {"notes": ["Through its 9 O, Sr shares faces with 5 Sr and 4 Fe, edges with 4 Sr, and corners with 8 Sr and 1 Fe. Through its 6 O, Fe shares faces with 8 Sr, and corners with 2 Sr and 4 Fe (Fe–O–Fe 180°).", "The formation energy is relative to fcc Sr (ferromagnetic in r²SCAN, unlike the real metal; the moments lower that metal by about 8 meV per Sr atom), ferromagnetic bcc Fe and O₂ molecules.", "Learned potentials relaxed some other structures of this formula and put them higher, and DFT didn't calculate them. The nearest is in space group P2_1/c, and is estimated to lie about 70 meV per atom higher.", "The relaxed crystal is itself among the listed phases, one from the Materials Project, and the Materials Project or the COD lists a sample in its space group.", "The magnetic order is undecided, since the lowest states are too close to rank with confidence.", "Its electrons could fill whole bands, but these overlap the next by at least 1.98 eV."]}, "run_times": {"relaxation_and_ground_state": ["r²SCAN single point, 7 runs: from 4 s (7 atoms, 100 k-points, spin-polarised) to 16 s (7 atoms, 972 k-points, spin-polarised) on 4 vCPUs, summing to 61 s.", "r²SCAN single point, 4 runs (spin-polarised): from 6 s (14 atoms, 144 k-points, light settings) to 11 s (28 atoms, 144 k-points, light settings) on 16 vCPUs (AMD EPYC), summing to 33 s.", "r²SCAN relaxation (7 atoms, 400 k-points, spin-polarised, 5 steps): 10 s on 16 vCPUs (AMD EPYC).", "r²SCAN single point with band energies (7 atoms, 972 k-points, bands at 210 k-points, spin-polarised): 39 s on 4 vCPUs (Intel Xeon Platinum 8259CL).", "Together these used 18 vCPU-minutes."]}}